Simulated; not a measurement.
{"formula": "Na2CeBiS4", "space_group": "P2/m", "property": "band gap", "method": {"name": "HSE06, without phonons or spin–orbit coupling", "program": "dft", "known_error": "We have no test on such magnets, and in our tests on 44 magnetic insulators of 3d metals HSE06 missed the measured gap by 0.7 eV on average."}, "notes": ["The least direct gap is taken within one spin.", "Spin–orbit coupling, which is left out, may narrow this gap.", "In our tests on 266 insulators with bismuth, it took 0.45 eV off the gap in the median, and up to 1.7.", "HSE06 with spin–orbit coupling isn't set up here for magnets.", "Coordinates of k are in the reciprocal axes of the conventional cell.", "The remaining notes are on the crystal's structure and ground state.", "r²SCAN leaves the 4f electron of trivalent Ce at the Fermi level, which can make an insulator a metal. A partly filled 4f shell has several states in r²SCAN, and a calculation can end in one that is up to 0.1 eV per atom above the lowest.", "The ground state's two gaps alone don't show whether spin–orbit coupling has inverted the bands.", "r²SCAN can choose the wrong magnetic order, or give one to a crystal that really has none."], "caution": "The crystal's structure or ground state is in some doubt; see the notes after the results.", "values": {"band_gap_eV": 2.58, "gap_type": "between opposite spins", "valence_top_at": "zone-boundary point k = (0, 0.5, 0)", "conduction_bottom_at": "zone-boundary point k = (0, 0, 0.5)", "least_direct_gap_eV": 2.76, "least_direct_gap_at": "zone-boundary point k = (0.5, 0, 0)", "band_gap_with_spin_orbit_eV": null}, "structure": {"cell": {"a": 7.115, "b": 4.111, "c": 7.081, "beta": 109.54}, "sites": [["Na", "1a", 0, 0, 0], ["Na", "1e", 0.5, 0.5, 0], ["Ce", "1f", 0, 0.5, 0.5], ["Bi", "1g", 0.5, 0, 0.5], ["S", "2m", 0.2477, 0, 0.7363], ["S", "2n", 0.2561, 0.5, 0.2624]], "relaxed_in": "r²SCAN", "starting_structure": "a calculated one from the Alexandria database"}, "ground_state": {"method": "r²SCAN", "program": "dft", "energy_above_hull_meV_per_atom": 0, "band_gap_eV": 0.66, "band_gap_with_spin_orbit_eV": 0.25, "magnetic_order": "ferromagnetic", "kind_of_order_is_decided_in_this_method": false}, "notes_on_the_results": {"notes": ["The valence top is in the majority spin, and the conduction bottom in the other.", "HSE06 was started in more than one way, since it can stay in whichever state of an open shell it begins with.", "The run that is given began from a filling of the orbitals that a search in PBEsol+U had found, with a U on the d or f orbitals in its semilocal first stage alone.", "It ends 22 meV per atom below the state that HSE06 reaches from r²SCAN's moments alone, on the same structure.", "The remaining notes are on the crystal's structure and ground state.", "The magnetic order is undecided, since the lowest states are too close to rank with confidence."]}, "run_times": {"this_property": ["HSE06 single point with band energies, 2 runs (8 atoms, 45 k-points, bands at 10 k-points, spin-polarised): 4.4 to 9.6 min each on 16 vCPUs (Intel Xeon).", "PBEsol+U single point (8 atoms, 12 k-points, spin-polarised): 2.2 min on 4 vCPUs (Intel Xeon).", "PBEsol+U single point (8 atoms, 12 k-points, spin-polarised): 16 s on 16 vCPUs (Intel Xeon).", "PBEsol+U search for the lowest filling of the orbitals (8 atoms, 12 k-points, spin-polarised, light settings): 22 s on 4 vCPUs (Intel Xeon).", "Together these used 4.0 vCPU-hours."]}}